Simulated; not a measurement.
{"material": "Ta3Ru5B2", "space_group": "P4/mbm (127)", "method": "Plane-wave PAW DFT in our DFT code, on a perfect, fully ordered crystal, which may really be disordered, or stable only at another pressure or temperature. The main method, r²SCAN, relaxed it at 0 K within its space group, and searched its primitive cell for a lower electronic or magnetic state. Its Fermi surface is in r²SCAN, PBEsol, LAK (the meta-GGA of Lebeda, Aschebrock and Kümmel), HSE06 and r²SCAN with spin–orbit coupling, all from that structure and any moments, with no further search. Spin–orbit coupling is left out unless it's named. The interpolated bands were cut into sheets at a row of energies, for a thermal mean at 295 K, and Chambers's formula was summed over the electrons' semiclassical orbits on them, without magnetic breakdown. Except in any section on phonons, the scattering isn't calculated. Every state is assumed to have either the same mean free path λ or the same relaxation time, whose size then cancels from the weak-field Hall coefficient. The Hall tensors for assumed scattering in r²SCAN, PBEsol, LAK, HSE06 and r²SCAN with spin–orbit coupling, at 295 and 0 K, and any bands' parts of them, come instead from further runs, in which our own code summed the weak-field limit of Chambers's formula over the sheets' triangles, with no orbits. Those sheets were cut at the usual accuracy.", "definitions": "The Hall tensor R is that of E = (R B) × J, and is negative for electrons. Its mean is a third of its trace. The Hall density is 1/|eR|, from that mean, and counts the carriers only for a single round pocket. ρλ is the resistivity times an equal path, and its mean is that of the mean conductivity. The Hall mobility is the size of the mean R over the mean resistivity, so in an anisotropic metal it mixes directions. It's left out where the anisotropy is extreme, or puts it above the mobility for every choice of axes. The ballistic conductance is per area of the named plane. x lies along a, y in the plane of a and b, and z at right angles to both.", "tests": "Our tests, as shares of a Hall tensor's largest component (or of 0.5e-10 m³/C, if that is more), for assumed scattering: in the main method, finer meshes and sheets moved about 4,000 metals' tensors at 0 K by a median 0.3%, about one in 100 by over 10%, and the worst by 56%. Our own sum over the triangles stands in for the orbits where the usual sheets failed, where ρλ differs over tenfold between directions, or where the tensors at 0 and 295 K lie very far apart. In PBEsol, VASP with BoltzTraP2 repeated 131 cells of up to 8 atoms within a median 2.5% for equal paths and 5% for equal times, though a tenth were over about 20% off, and the worst 73%. The finer settings moved the mean transverse magnetoresistance at 100 T nm by a median 0.3% of itself and up to 20%, where it's over 0.001%. HSE06's k-mesh is twice as coarse as the others', and neither it nor the phonons' meshes were tested.", "lab_check": "Our Hall coefficients missed their lab check, which was fixed beforehand for equal paths. In 15 nonmagnetic compounds at room temperature, two of them silicides and none an aluminide, the main method's differed from the measured ones by a median 59%, with one sign wrong, and 5 of 14 elements' signs were wrong too. For equal times the compounds' differed by 57%, with no sign wrong. With the phonons' own scattering they differed by 39%, with no sign wrong, in the 14 that gave a value. Most of the measurements are of films or were read off figures, and three doubtful ones were left out. Other studies of three of our worst misses, which we looked for only afterwards, differ from those used by up to tenfold and lie nearer to ours, so these figures may overstate our errors up to twofold.", "doubts": ["Some of these results are doubtful; see the notes after them."], "with_the_phonons'_scattering": "Its phonons weren't calculated, so its stability is unchecked too.", "Hall_coefficient_at_295_K_for_assumed_scattering_1e-10_m3_C": {"r²SCAN": {"equal_mean_free_paths": {"field along a": -6.78, "field along c": 101.0, "mean": 29.0}, "equal_relaxation_times": {"field along a": -8.51, "field along c": 25.8, "mean": 2.92}}, "PBEsol": {"equal_mean_free_paths": {"field along a": -5.55, "field along c": 110.0, "mean": 32.9}, "equal_relaxation_times": {"field along a": -8.48, "field along c": 24.1, "mean": 2.39}}, "LAK": {"equal_mean_free_paths": {"field along a": -7.5, "field along c": 88.1, "mean": 24.4}, "equal_relaxation_times": {"field along a": -8.49, "field along c": 25.5, "mean": 2.83}}, "HSE06": {"equal_mean_free_paths": {"field along a": -6.09, "field along c": 112.0, "mean": 33.1}, "equal_relaxation_times": {"field along a": -8.71, "field along c": 29.3, "mean": 3.97}}, "r²SCAN with spin–orbit coupling": {"equal_mean_free_paths": {"field along a": -7.2, "field along c": 96.7, "mean": 27.4}, "equal_relaxation_times": {"field along a": -8.4, "field along c": 27.9, "mean": 3.69}}}, "its_mean_for_equal_paths": {"sign": "All 5 methods with a value have it positive, though they share that assumption.", "range_across_methods_1e-10_m3_C": 8.7, "as_percent_of_their_mean_size": 30.0}, "from_that_mean": {"r²SCAN": {"sign": "as of holes", "Hall_density_1e22_per_cm3": 0.215, "Hall_density_per_atom": 0.0284}, "PBEsol": {"sign": "as of holes", "Hall_density_1e22_per_cm3": 0.19, "Hall_density_per_atom": 0.0251}, "LAK": {"sign": "as of holes", "Hall_density_1e22_per_cm3": 0.256, "Hall_density_per_atom": 0.0339}, "HSE06": {"sign": "as of holes", "Hall_density_1e22_per_cm3": 0.188, "Hall_density_per_atom": 0.0249}, "r²SCAN with spin–orbit coupling": {"sign": "as of holes", "Hall_density_1e22_per_cm3": 0.227, "Hall_density_per_atom": 0.0301}}, "by_band_in_r²SCAN_for_equal_paths": {"about": "The bands near the Fermi level, upwards in energy, but for those with next to no part. Two that a screw axis sticks together on a face of the zone count as one.", "bands": [{"percent_of_the_conductivity": 0.2, "part_of_the_mean_Hall_coefficient_1e-10_m3_C": 2.41}, {"percent_of_the_conductivity": 47.8, "part_of_the_mean_Hall_coefficient_1e-10_m3_C": 0.021}, {"percent_of_the_conductivity": 52.0, "part_of_the_mean_Hall_coefficient_1e-10_m3_C": 26.6}]}, "magnetoresistance": {"about": "The rise of the resistivity in a field, in % and to no finer than 0.001, for equal paths. It depends only on the field times the path. A mean is over fields and currents along x, y and z. These values have no lab check.", "transverse_mean": {"r²SCAN": {"100 T nm": 0.21, "1000 T nm": 13.0}, "PBEsol": {"100 T nm": 0.27, "1000 T nm": 15.0}, "LAK": {"100 T nm": 0.17, "1000 T nm": 12.0}, "HSE06": {"100 T nm": 0.22, "1000 T nm": 14.0}, "r²SCAN with spin–orbit coupling": {"100 T nm": 1.7, "1000 T nm": 42.0}}, "longitudinal_mean": {"r²SCAN": {"100 T nm": 0.32, "1000 T nm": 26.0}, "PBEsol": {"100 T nm": 0.33, "1000 T nm": 26.0}, "LAK": {"100 T nm": 0.31, "1000 T nm": 26.0}, "HSE06": {"100 T nm": 0.33, "1000 T nm": 27.0}, "r²SCAN with spin–orbit coupling": {"100 T nm": 0.29, "1000 T nm": 11.0}}, "in_r²SCAN_at_100_T_nm": {"field along x": {"current along x": 0.47, "current along y": 0.31, "current along z": 0.019}, "field along y": {"current along x": 0.31, "current along y": 0.47, "current along z": 0.019}, "field along z": {"current along x": 0.3, "current along y": 0.3, "current along z": 0.001}}}, "Fermi_surface": {"r²SCAN": {"rho_lambda_1e-16_ohm_m2": {"along a": 243.0, "along c": 15.3, "mean": 40.8}, "mean_speed_1e5_m_s": 5.75, "ballistic_conductance_1e15_S_m2": {"(001)": 0.343, "(100)": 0.0516, "(110)": 0.0568, "(101)": 0.327, "(111)": 0.313}}, "PBEsol": {"rho_lambda_1e-16_ohm_m2": {"along a": 252.0, "along c": 15.2, "mean": 40.7}, "mean_speed_1e5_m_s": 5.44, "ballistic_conductance_1e15_S_m2": {"(001)": 0.345, "(100)": 0.0506, "(110)": 0.0556, "(101)": 0.329, "(111)": 0.315}}, "LAK": {"rho_lambda_1e-16_ohm_m2": {"along a": 226.0, "along c": 15.5, "mean": 40.9}, "mean_speed_1e5_m_s": 5.9, "ballistic_conductance_1e15_S_m2": {"(001)": 0.341, "(100)": 0.0539, "(110)": 0.0596, "(101)": 0.325, "(111)": 0.311}}, "HSE06": {"rho_lambda_1e-16_ohm_m2": {"along a": 279.0, "along c": 15.1, "mean": 40.9}, "mean_speed_1e5_m_s": 6.82, "ballistic_conductance_1e15_S_m2": {"(001)": 0.346, "(100)": 0.0491, "(110)": 0.0541, "(101)": 0.33, "(111)": 0.316}}, "r²SCAN with spin–orbit coupling": {"rho_lambda_1e-16_ohm_m2": {"along a": 238.0, "along c": 15.4, "mean": 40.9}, "mean_speed_1e5_m_s": 5.65, "ballistic_conductance_1e15_S_m2": {"(001)": 0.342, "(100)": 0.0516, "(110)": 0.0572, "(101)": 0.326, "(111)": 0.312}}}, "at_0_K": {"Hall_coefficient_1e-10_m3_C": {"r²SCAN": {"equal_mean_free_paths": {"field along a": -7.46, "field along c": 102.0, "mean": 29.2}, "equal_relaxation_times": {"field along a": -8.54, "field along c": 27.3, "mean": 3.41}}, "PBEsol": {"equal_mean_free_paths": {"field along a": -7.11, "field along c": 110.0, "mean": 32.0}, "equal_relaxation_times": {"field along a": -8.69, "field along c": 24.6, "mean": 2.42}}, "LAK": {"equal_mean_free_paths": {"field along a": -7.79, "field along c": 90.5, "mean": 25.0}, "equal_relaxation_times": {"field along a": -8.46, "field along c": 27.5, "mean": 3.51}}, "HSE06": {"equal_mean_free_paths": {"field along a": -6.75, "field along c": 122.0, "mean": 36.1}, "equal_relaxation_times": {"field along a": -8.71, "field along c": 30.4, "mean": 4.31}}, "r²SCAN with spin–orbit coupling": {"equal_mean_free_paths": {"field along a": -7.71, "field along c": 98.9, "mean": 27.8}, "equal_relaxation_times": {"field along a": -8.4, "field along c": 29.7, "mean": 4.29}}}, "largest_change_of_a_component_with_finer_meshes_and_sheets_in_r²SCAN": {"equal_mean_free_paths": {"1e-10_m3_C": 0.28, "percent_of_the_largest_component": 0.3}, "equal_relaxation_times": {"1e-10_m3_C": 0.15, "percent_of_the_largest_component": 0.5}}}, "copper_calculated_likewise": {"Hall_coefficient_at_295_K_1e-10_m3_C": {"with_the_phonons'_scattering": {"r²SCAN": -0.399, "PBEsol": -0.389, "RPBE": -0.477}, "equal_mean_free_paths": {"r²SCAN": -0.357, "PBEsol": -0.358, "LAK": -0.35, "HSE06": -0.375}, "equal_relaxation_times": {"r²SCAN": -0.452, "PBEsol": -0.453, "LAK": -0.444, "HSE06": -0.472}}, "transverse_magnetoresistance_at_100_T_nm_percent": {"r²SCAN": 0.027, "PBEsol": 0.027, "LAK": 0.027, "HSE06": 0.028}}, "structure_in_r²SCAN": {"conventional_cell": {"lengths_A": [9.3949, 9.3949, 2.9955], "angles_deg": [90.0, 90.0, 90.0]}, "primitive_vectors_A": [[9.3949, 0.0, 0.0], [0.0, 9.3949, 0.0], [0.0, 0.0, 2.9955]], "fractional_sites": [["Ta", 0.0, 0.0, 0.0], ["Ta", 0.5, 0.5, 0.0], ["Ta", 0.1763, 0.6763, 0.0], ["Ta", 0.8237, 0.3237, 0.0], ["Ta", 0.3237, 0.1763, 0.0], ["Ta", 0.6763, 0.8237, 0.0], ["Ru", 0.0, 0.5, 0.5], ["Ru", 0.5, 0.0, 0.5], ["Ru", 0.0712, 0.2182, 0.5], ["Ru", 0.9288, 0.7818, 0.5], ["Ru", 0.7818, 0.0712, 0.5], ["Ru", 0.2182, 0.9288, 0.5], ["Ru", 0.4288, 0.7182, 0.5], ["Ru", 0.5712, 0.2818, 0.5], ["Ru", 0.7182, 0.5712, 0.5], ["Ru", 0.2818, 0.4288, 0.5], ["B", 0.3787, 0.8787, 0.0], ["B", 0.6213, 0.1213, 0.0], ["B", 0.1213, 0.3787, 0.0], ["B", 0.8787, 0.6213, 0.0]]}, "notes_on_the_results": {"doubts": ["In HSE06 the program warned of a possible lower state, with a gap or unpaired spins, though true metals can get that warning too. None was searched for.", "In r²SCAN its ρλ differs 16-fold between directions, so a polycrystal's Hall coefficient can lie far from this mean."]}, "run_times": ["r²SCAN relaxation of the crystal, with a search for lower electronic states, in our DFT code (20 atoms): 273 s on 32 vCPUs (AMD EPYC).", "r²SCAN Fermi sheets at 295 K, with their orbits in a magnetic field, in our DFT code (20 atoms): 32 s on 16 vCPUs (AMD EPYC 9R45).", "r²SCAN Fermi sheets at 0 K, with their orbits in a magnetic field, in our DFT code, 2 runs (20 atoms): 47 to 111 s each on 16 vCPUs (Intel Xeon).", "PBEsol Fermi sheets at 295 K, with their orbits in a magnetic field, in our DFT code (20 atoms): 35 s on 16 vCPUs (AMD EPYC).", "PBEsol Fermi sheets at 0 K, with their orbits in a magnetic field, in our DFT code (20 atoms): 46 s on 16 vCPUs (Intel Xeon).", "LAK Fermi sheets at 295 K, with their orbits in a magnetic field, in our DFT code (20 atoms): 126 s on 16 vCPUs (Intel Xeon).", "LAK Fermi sheets at 0 K, with their orbits in a magnetic field, in our DFT code (20 atoms): 55 s on 16 vCPUs (Intel Xeon).", "HSE06 Fermi sheets at 295 K, with their orbits in a magnetic field, in our DFT code (20 atoms): 210 s on 16 vCPUs (Intel Xeon).", "HSE06 Fermi sheets at 0 K, with their orbits in a magnetic field, in our DFT code (20 atoms): 355 s on 16 vCPUs (Intel Xeon).", "r²SCAN with spin–orbit coupling Fermi sheets at 295 K, with their orbits in a magnetic field, in our DFT code (20 atoms): 380 s on 16 vCPUs (Intel Xeon).", "r²SCAN with spin–orbit coupling Fermi sheets at 0 K, with their orbits in a magnetic field, in our DFT code (20 atoms): 372 s on 16 vCPUs (AMD EPYC 9755).", "r²SCAN Fermi sheets at 295 K, for the sum over their triangles, in our DFT code (20 atoms): 103 s on 16 vCPUs (AMD EPYC).", "PBEsol Fermi sheets at 295 K, for the sum over their triangles, in our DFT code (20 atoms): 87 s on 16 vCPUs (AMD EPYC).", "LAK Fermi sheets at 295 K, for the sum over their triangles, in our DFT code (20 atoms): 125 s on 16 vCPUs (AMD EPYC).", "HSE06 Fermi sheets at 295 K, for the sum over their triangles, in our DFT code (20 atoms): 542 s on 16 vCPUs (Intel Xeon).", "r²SCAN with spin–orbit coupling Fermi sheets at 295 K, for the sum over their triangles, in our DFT code (20 atoms): 493 s on 16 vCPUs (AMD EPYC).", "r²SCAN Fermi sheets at 0 K, for the sum over their triangles, in our DFT code (20 atoms): 63 s on 16 vCPUs (AMD EPYC)."]}